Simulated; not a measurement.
{"formula": "MnV4Se8", "space_group": "F-43m", "property": "surface energy and band edges", "of": {"face": "(1 1 0)", "termination": "Se (out of VSe), with half a plane of Se at 0.14 Å, V (out of VSe) at 0.40 Å and MnV2Se4 at 2.00 Å beneath it as cut"}, "method": {"name": "r²SCAN on a slab, with HSE06 for the band edges that are marked so", "program": "dft", "known_error": "Magnets with a gap are untested, and on ten faces of other crystals ionisation energies were on average 0.8 eV too low in r²SCAN and 0.4 eV off in HSE06, and up to 1.7 and 1.1 too low."}, "notes": ["The slab was started in the crystal's magnetic order, and no other was tried at the face.", "The moments are sizes, for each element's outermost atoms, however deep those lie. Each is within a sphere whose radius is about 0.4 of its atom's shortest bond, so a change in that bond at the face changes the value by that alone.", "The cut isn't flat, but goes round some atoms.", "The cut breaks 10.6 V–Se (2.65 Å) bonds per nm², for the two new faces together.", "The slab's atoms weren't shaken in DFT, so any distortion that orders the orbitals at the face may have been missed. In our tests with a U on six faces whose ions have a choice of orbitals, shaking lowered two surface energies, by 12 and 23%.", "The slab is bare and stoichiometric. A learned potential (PET-OMat) chose its cut and starting positions, from which r²SCAN relaxed it, with its middle held. A reconstruction may have been missed.", "The remaining notes are on the crystal's structure and ground state.", "r²SCAN can choose the wrong magnetic order, or give one to a crystal that really has none."], "caution": "Some of these results are doubtful; see the notes after them.", "structure": {"cell": {"a": 10.332}, "sites": [["Mn", "4a", 0, 0, 0], ["V", "16e", 0.3902, 0.3902, 0.3902], ["Se", "16e", 0.137, 0.137, 0.137], ["Se", "16e", 0.6271, 0.6271, 0.6271]], "relaxed_in": "r²SCAN", "starting_structure": "a calculated one from the Alexandria database", "slab": {"atoms": 65, "thickness_A": 18.3, "surface_cell": {"a": 7.31, "b": 10.33, "gamma": 90.0}}}, "values": {"surface_energy_J_per_m2": 0.49, "ionisation_energy_eV": 5.38, "electron_affinity_eV": 5.0, "ionisation_energy_hse06_eV": 5.82, "electron_affinity_hse06_eV": 4.78, "gap_at_face_eV": 0.38, "tensile_surface_stress_averaged_over_directions_N_per_m": 0.3, "outer_atoms_move_out_from_slab_middle_A": {"Se": 0.15}, "moment_within_spheres_of_topmost_atoms_μB": {"V": 0.9, "Mn": 4.21}, "their_moment_within_spheres_in_the_crystal_μB": {"V": 1.64, "Mn": 4.08}}, "ground_state": {"method": "r²SCAN", "program": "dft", "energy_above_hull_meV_per_atom": 0, "magnetic_order": "ferromagnetic"}, "notes_on_the_results": {"notes": ["Those differ slightly, which adds to the error of any difference between the runs, and can by itself fail a check.", "The remaining notes are on the crystal's structure and ground state.", "Without a U, the gap in r²SCAN of a compound with moments on an open d shell can be several times too narrow."]}, "run_times": {"this_property": ["The learned potential PET-OMat, first guess at the structure, which DFT may not use (13 atoms): 8 s on 4 vCPUs (AMD EPYC).", "The learned potential PET-OMat, screening and relaxations of candidate slabs, 3 runs (at most 96 atoms): from 62 s (1 face) to 2.2 min (7 faces) on 16 vCPUs, summing to 4.7 min.", "r²SCAN relaxation in a fixed cell, 6 runs (spin-polarised, cell with vacuum): from 47 s (26 atoms, 16 k-points, 5 steps) to 2.0 min (65 atoms, 12 k-points, 5 steps) on 16 vCPUs, summing to 7.1 min.", "r²SCAN single point, 10 runs (spin-polarised): from 36 s (26 atoms, 16 k-points, cell with vacuum) to 2.6 min (39 atoms, 64 k-points, cell with vacuum) on 16 vCPUs (Intel Xeon), summing to 14 min.", "r²SCAN single point, 5 runs (spin-polarised): from 30 s (13 atoms, 112 k-points) to 2.0 min (13 atoms, 120 k-points) on 4 vCPUs, summing to 5.5 min.", "r²SCAN single point with band energies, 2 runs (spin-polarised, cell with vacuum): 67 s (39 atoms, 16 k-points, bands at 10 k-points) and 6.6 min (65 atoms, 12 k-points, bands at 14 k-points) on 16 vCPUs (Intel Xeon).", "r²SCAN single point with band energies, 2 runs (13 atoms, bands at 1 k-point, spin-polarised): 12 s (3×3×3 k-mesh) and 17 s (4×4×4 k-mesh) on 4 vCPUs (AMD EPYC).", "HSE06 single point with band energies (13 atoms, 3×3×3 k-mesh, bands at 1 k-point, spin-polarised): 52 s on 16 vCPUs (Intel Xeon).", "HSE06 single point, 3 runs (spin-polarised, cell with vacuum): from 11 min (26 atoms, 9 k-points) to 19 min (39 atoms, 6 k-points) on 16 vCPUs (Intel Xeon), summing to 47 min.", "r²SCAN relaxation in a fixed cell (26 atoms, 16 k-points, spin-polarised, cell with vacuum, 5 steps): 2.9 min on 16 vCPUs (AMD EPYC).", "Together these used 23 vCPU-hours.", "These runs were for 3 cuts of its faces together."]}}